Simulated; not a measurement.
{"formula": "MnB2", "space_group": "P6/mmm", "property": "vacancy", "of": {"defect": "B vacancy", "charge": 0}, "method": {"name": "r²SCAN supercell, relaxed in a fixed cell", "program": "dft", "known_error": "In 25 pure metals the vacancy's energy was 0.3 eV from the measured one on average and up to 1.1 eV off; no alloy or metallic compound was checked, and of magnetic compounds only two oxides, whose O vacancies were 0.3 and 0.9 eV too high."}, "notes": ["It is in an antiferromagnetic supercell of 96 atoms that repeats every 10.0 Å.", "In the compound the chemical potential of B is at most its element's, and wherever it is lower, the vacancy costs less by as much.", "The remaining notes are on the crystal's structure and ground state.", "r²SCAN can give a metal moments that are too large, or that the real one lacks, and can choose the wrong order."], "values": {"formation_energy_with_its_atom_put_in_its_element_eV": 1.26, "the_same_with_no_atom_moved_eV": 1.39, "element_as": "α-rhombohedral B (space group R-3m)", "change_of_net_moment_muB": 0.0}, "structure": {"cell": {"a": 3.005, "c": 3.02}, "sites": [["Mn", "1a", 0, 0, 0], ["B", "2d", "1/3", "2/3", 0.5]], "relaxed_in": "r²SCAN", "starting_structure": "a measured one from the Crystallography Open Database"}, "ground_state": {"method": "r²SCAN", "program": "dft", "energy_above_hull_meV_per_atom": 3, "magnetic_order": "antiferromagnetic"}, "notes_on_the_results": {"notes": ["Relaxing moves the nearest atoms: 3 B by 0.03 Å inwards on average.", "A learned potential (PET-OMat) gave DFT its first guess, and found no other low minimum by pushing the atoms around this vacancy."]}, "run_times": {"this_property": ["The learned potential PET-OMat, relaxations of a supercell with a vacancy (95 atoms, 1 defect position): 43 s on 16 vCPUs (AMD EPYC).", "r²SCAN relaxation in a fixed cell, 2 runs (3×3×3 k-mesh, spin-polarised, 4 steps): 1.8 min (95 atoms) and 2.4 min (96 atoms) on 16 vCPUs (AMD EPYC).", "r²SCAN single point, 3 runs (spin-polarised): from 23 s (6 atoms, 3,072 k-points) to 8.5 min (95 atoms, 192 k-points) on 16 vCPUs (AMD EPYC), summing to 11 min.", "r²SCAN single point (6 atoms, 432 k-points, spin-polarised): 5 s on 4 vCPUs (AMD EPYC).", "Together these used 4.2 vCPU-hours.", "Its runs, timed or not, include those on the perfect crystal, but not any shared ones behind its element's energy."]}}